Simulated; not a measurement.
{"film": "amorphous In–Ga–Zn oxide (In:Ga:Zn = 1:2:1)", "defect": "one F in place of an O", "series": "F atoms in place of O in amorphous In–Ga–Zn oxide (In:Ga:Zn = 1:2:1), from site to site", "method": "Plane-wave PAW DFT in our DFT code, at the one k-point (¼, ¼, ¼) and at the film's own fixed lattice. r²SCAN found the structures, with the middle of a smooth cutoff at 330 eV in the searches and then at 540 eV. HSE06, DD-PBE0 and HISS are single points at those structures, at 510 eV. DD-PBE0 has 1/ε∞ = 0.287 of exact exchange, by the film's calculated ε∞, and HISS is a double range-separated hybrid. An even number of electrons was relaxed without spin, and then tested for a lower magnetic state in r²SCAN, but not in the hybrids. \"HSE06, relaxed\" is no single point, but has each structure converged again in HSE06. At each charge DFT relaxed starting structures about the site. Where a first round of those gave a form of the wanted sort, with an even number of electrons, a learned potential proposed more. The lowest form of that sort was taken, which needn't be the lowest in the cell. Where hops were searched, it then settled, step by step, into any lower minimum that it reaches with its charge kept, either over less than 0.2 eV or, if that minimum is no hop away, by a way no higher than its lowest hop. The film wasn't annealed about it. At +1 it's the ion F⁻ at the chosen O's site, or within 2.5 Å of it. At −1, r²SCAN searched for a form that traps two further electrons on metals, of which one lies within 4.2 Å of that site or of the ion. Where there is none, or the level (+1/−1) lies over the conduction edge, it's a shallow donor as far as this search shows, and any such trap is at most metastable. Its starts had the ion at or beside its site, so that form and level are for an ion that has had no time to diffuse away. Parting into a neutral vacancy and a distant ion is often lower, and is estimated apart, where both were calculated. That adds the vacancy's formation energy to that of the added ion that is its cell's lowest in r²SCAN, with no interaction or barrier. Charge 0 wasn't searched, since all three traps of one electron that we tested gave it to the band in a larger cell. A formation energy has the Fermi level at the same method's conduction edge, counts F from ½F₂ and O from ½O₂ at rest, and has Kumagai and Oba's correction for a charge's images. A level (q/q′) is the Fermi level at which those charges' lowest forms tie. Unless they say otherwise, levels are counted from the same method's conduction edge in the perfect cell, with its atoms at rest, so a positive one is in the band. The valence edge is that cell's highest filled level, and a level under it means that the holes would rather be in the band. Two charges' forms may lie at different places, and what is calculated from both then includes the energy of that move. The edges are from a 2×2×2 mesh through Γ. Electrons that spread over more than a quarter of the atoms are the band's, and give no value. Atoms' charges and spins, lengths and harmonic wavenumbers are r²SCAN's, the last with all but the defect's own atoms held. A free energy adds the ideal gases, those atoms' modes and an O₂'s spin states, less the chosen O's three modes for each O of the film that those atoms include or replace, and no other change in the film's vibrations or edges. To see whether the glass itself had relaxed, each of r²SCAN's forms was undone and relaxed, which can miss a gain. A form one hop away wasn't, and may include one. It's the end of a hop that was recorded, and others may end lower. In, Ga and Zn count as bonded to O, F or N within 2.65, 2.35 and 2.5 Å, and to Cl within 0.35 more. Two anions are bonded within 2.1 Å, or 2.3 with Cl. A metal's count of O leaves out an added O₂. Its bond to O is broken or made if it passes that length by 0.15 Å on both sides. Coordinates are in Å from the middle of the defect's anions, or from the O that has most of a lone hole, as are a form's distances to the chosen site and to other forms. The film's change leaves out any atom that is added or taken out, with its bonds.", "film's_making": "The film is modelled by 8 cubic, periodic and stoichiometric cells of 171 atoms, with no surface and no hydrogen of their own. A learned potential cooled each from a melt, at 10 K/ps from 1,900 to 700 K, at no pressure. r²SCAN relaxed the cells to zero pressure, though a cube keeps a shear stress of about 1 GPa, and aged them: it put a vacancy (neutral, and +2) or a proton at each O, or a hydride beside each metal atom, relaxed, undid that and relaxed again, and kept any form that was over 0.04 eV lower with no O–O or metal–metal bond. A wider search can still find lower ones. A sputtered or ALD film isn't made so, and its structure may differ.", "known_errors": "At 30 sites of ten such defects in three compositions, r²SCAN's search was repeated with up to twice the starts and other random shakes. Of their 55 forms, 51 kept their energy within 0.05 eV. The other four differed by 0.3 to 0.5 eV (20 to 35% of r²SCAN's mean gap), two each way, so a search can miss a lower form. The two that fell were among the five traps beside F or Cl, so the level (+1/−1) may well be too high, there by 0.15 eV. In cells four times as large, relaxed again in r²SCAN at the lower cutoff and with no new search, 55 formation energies moved by 0.13 eV, and 39 levels by 0.12 (root mean squares; both about 9% of that gap). Those of charged added O, of two holes and of two trapped electrons moved by up to 0.5. At the same structures, 16 r²SCAN levels differed in VASP by 0.04 eV, and 47 formation energies by 0.08 (root mean squares; 3 and 6% of that gap). From each method's conduction edge, 27 two-electron levels of added O, and of N, F or Cl in an O's place, lay on average 0.60 eV higher in r²SCAN than in the RPA with G₀W₀'s edge, and 0.42 higher in HSE06 (20 and 14% of G₀W₀'s gap). DD-PBE0's and HISS's differed from the RPA's by 2 and 4% of it (root mean squares).", "lab_check": "No energy or level of this defect in an amorphous film was compared with a measurement, so those and their trends with composition are unchecked. In crystals, the enthalpies of making ZnF₂ and GaF₃ from their metals' oxides and F₂, with O₂ given off, were compared with measured ones, at 298 K and with r²SCAN's harmonic modes. HSE06's were 2.5% off (0.05 eV for each F; a root mean square), within our bar of 0.2 eV, r²SCAN's and DD-PBE0's 3%, and HISS's 6%. In crystalline In₂O₃ and ZnO, r²SCAN's search found no form that traps further electrons. That agrees with measured films of In₂O₃ and (Mg,Zn)O, in which F is a shallow donor, though most of their F gives no carrier. HSE06's gap of amorphous InGaZnO₄ is 21% under measured ones, and DD-PBE0's and HISS's are 8 to 9% over.", "cell": {"atoms": "In18 Ga36 Zn18 O99", "side_Å": 12.83, "film's_density_g/cm³": 5.66}, "site": "cell 3, site 118 (InGaZn), an O that was chosen at random, apart from its cell's others", "that_O_in_the_perfect_film": {"its_metals_(and_how_many_O_each_has)": "Ga at 1.84 Å (4 O), Zn at 1.92 Å (5 O), In at 2.10 Å (6 O)", "Bader_charge_e": -1.29, "electron's_potential_energy_over_the_mean_at_O_eV": 0.4, "atoms_within_3.5_Å_of_it_xyz": "O 0.00 0.00 0.00; Ga 0.97 -0.02 -1.56; Zn -1.63 -0.40 0.94; In 0.83 1.86 0.50; O 2.21 1.27 -1.07; O 0.36 0.95 2.74; O -0.39 2.61 -1.28; O -0.62 -1.85 2.20; O -2.78 1.06 -0.52; O 1.92 -1.55 -1.79; O 0.15 0.28 -3.16; Zn 0.58 -3.07 1.27; O -3.04 -1.61 0.31; Ga 0.35 -0.78 3.38"}, "cell's_gap_eV": {"r²SCAN": 1.67, "HSE06": 2.81, "DD-PBE0": 3.88, "HISS": 3.77, "HSE06, relaxed": 2.84}, "calculated_static_permittivity_in_the_correction": 12.2, "charges": [{"charge": "+1", "starting_structures": "26", "it_is": "a fluoride ion", "its_anions": [{"atom": "F", "its_metals_(and_how_many_O_each_has)": "Ga at 1.89 Å (3 O), Zn at 2.03 Å (4 O)", "Bader_charge_e": -0.79}], "from_the_chosen_site_Å": 0.1, "film's_change": {"furthest_move": "Zn by 0.96 Å", "move_over_0.5_Å": "4 Zn, 2 In, 3 O and 2 Ga", "bonds_broken": "2 In–O, 1 Ga–O and 5 Zn–O", "bonds_made": "1 In–O, 1 Ga–O and 4 Zn–O"}, "atoms_within_3.5_Å_xyz": "F 0.00 0.00 0.00; Ga 1.07 -0.08 -1.55; Zn -1.64 -0.44 1.12; O 2.22 1.23 -1.06; In 1.05 2.57 0.04; O -2.58 1.16 -0.55; O 0.16 0.86 2.79; O -0.03 0.35 -2.92; O 1.94 -1.65 -1.62; O -0.62 -1.88 2.28; O -2.95 -1.54 0.22; O -0.32 2.98 -1.55", "its_own_atoms'_wavenumbers_cm⁻¹": [468, 193, 132], "formation_energy_eV": {"r²SCAN": -0.97, "HSE06": -0.83, "DD-PBE0": -0.42, "HISS": -0.58, "HSE06, relaxed": -0.8}, "of_which_the_images'_correction_in_r²SCAN_eV": 0.05, "to_add_for_a_free_energy_eV": {"against": "1 bar of F₂ and 0.2 bar of O₂"}}, {"charge": "−1", "starting_structures": "43, of which 20 shared their charge with a band, or had no bond to hold it", "it_is": "a fluoride ion, with two electrons trapped near it", "its_anions": [{"atom": "F", "its_metals_(and_how_many_O_each_has)": "Zn at 2.04 Å (4 O), Ga at 2.10 Å (3 O)", "Bader_charge_e": -0.82}], "trapped_electrons": {"of_the_highest_filled_level": "In with 4 O has 23% (and gains 0.76 e), Ga with 3 O has 13% (and gains 0.31 e)", "closest_of_those_metals": "In–Ga at 2.54 Å, against 2.80 in the perfect film"}, "from_the_chosen_site_Å": 1.45, "film's_change": {"furthest_move": "O by 0.62 Å", "move_over_0.5_Å": "2 O", "bonds_broken": "1 In–O", "bonds_made": "2 Ga–O"}, "atoms_within_3.5_Å_xyz": "F 0.00 0.00 0.00; Zn -1.02 0.65 1.64; Ga 1.67 1.10 -0.63; O 2.55 -0.47 -0.98; O -2.51 -0.50 1.07; O 0.93 1.41 -2.31; O 0.25 -2.83 0.38; Zn -2.79 0.53 -0.56; Ga -0.26 0.17 -2.88; O -2.02 2.15 0.18; O 0.02 -0.72 2.89; O -1.96 0.22 -2.29; O 0.31 -1.57 -2.61; In -1.78 -2.42 0.59; In 1.68 -2.31 -1.22; Zn 1.18 -2.06 2.04; In 1.32 2.79 1.23", "its_own_atoms'_wavenumbers_cm⁻¹": [302, 230, 169], "trapped_electrons'_Kohn–Sham_level_from_the_conduction_edge_eV": {"r²SCAN": -0.53, "HSE06": -1.18, "DD-PBE0": -2.12, "HISS": -1.74, "HSE06, relaxed": -1.26}, "formation_energy_eV": {"r²SCAN": 0.59, "HSE06": 0.4, "DD-PBE0": 0.0, "HISS": 0.3, "HSE06, relaxed": 0.36}, "of_which_the_images'_correction_in_r²SCAN_eV": 0.08, "to_add_for_a_free_energy_eV": {"against": "1 bar of F₂ and 0.2 bar of O₂", "100 °C": -0.09}}], "between_the_charges'_forms_in_r²SCAN_Å": {"+1 and −1": 1.5}, "levels_from_the_conduction_edge_eV": {"(+1/−1)": {"r²SCAN": 0.78, "HSE06": 0.61, "DD-PBE0": 0.21, "HISS": 0.44, "HSE06, relaxed": 0.58}}, "stablest_of_these_charges_at_the_conduction_edge,_before_any_hop": {"r²SCAN": "+1", "HSE06": "+1", "DD-PBE0": "+1", "HISS": "+1", "HSE06, relaxed": "+1"}, "those_methods_agree_on_it": true, "formation_energy_of_this_site's_bare_vacancy,_before_any_settling_elsewhere,_by_charge_eV": {"+2": {"r²SCAN": 3.79, "HSE06": 3.99, "DD-PBE0": 4.9, "HISS": 4.94, "HSE06, relaxed": 4.05}, "0": {"r²SCAN": 4.06, "HSE06": 3.91, "DD-PBE0": 4.0, "HISS": 4.4, "HSE06, relaxed": 3.91}}, "energy_of_filling_it_from_½F₂,_with_electrons_at_the_conduction_edge_eV": {"from charge 0 to +1": {"r²SCAN": -5.03, "HSE06": -4.74, "DD-PBE0": -4.42, "HISS": -4.98, "HSE06, relaxed": -4.71}, "from charge +2 to +1": {"r²SCAN": -4.75, "HSE06": -4.82, "DD-PBE0": -5.32, "HISS": -5.52, "HSE06, relaxed": -4.85}}, "if_it_parts_into_that_vacancy_and_a_distant_ion": {"added_ions_compared_in_this_cell": 2, "formation_energy_of_the_lowest_at_−1_eV": {"r²SCAN": -3.19, "HSE06": -3.19, "DD-PBE0": -3.72, "HISS": -3.91, "HSE06, relaxed": -3.22}, "its_sum_with_the_neutral_vacancy's_eV": {"r²SCAN": 0.88, "HSE06": 0.72, "DD-PBE0": 0.28, "HISS": 0.49, "HSE06, relaxed": 0.69}, "that_sum_over_the_searched_form_at_−1_eV": {"r²SCAN": 0.29, "HSE06": 0.32, "DD-PBE0": 0.29, "HISS": 0.19, "HSE06, relaxed": 0.32}, "level_(+1/−1)_with_that_sum,_from_the_conduction_edge_eV": {"r²SCAN": 0.92, "HSE06": 0.77, "DD-PBE0": 0.35, "HISS": 0.53, "HSE06, relaxed": 0.75}}, "notes": ["At charge +1, this is the form into which it settled while its hops were searched, 0.14 eV under the first search's lowest in r²SCAN. ", "At charge −1, in r²SCAN, the highest filled level lies within 0.55 eV of the conduction edge, so in a larger cell the band may take its electrons.", "At charge +1, the film doesn't go back once the defect is undone, but in r²SCAN stays 0.18 eV over where it began.", "In r²SCAN, HSE06, DD-PBE0, HISS and relaxed HSE06 it's a shallow donor here, unless the ion can leave its site behind, and this form at −1 is at most metastable."], "note_on_the_runs": "A run of rough relaxations has up to four, with the time of all and the steps of the longest.", "run_times": ["rough r²SCAN relaxations of a search, in our DFT code, 36 runs (171 atoms): 73 to 2,636 s each on 4 vCPUs (AMD EPYC, Intel Xeon).", "relaxations with a learned potential, and not DFT (171 atoms): 7 s on one shared H100.", "r²SCAN relaxation and single point, in our DFT code, 4 runs (171 atoms): 221 to 577 s each on 8 vCPUs (AMD EPYC, Intel Xeon).", "single points in HSE06, DD-PBE0, HISS, with the search for lower states, in our DFT code, 3 runs (171 atoms): 39 to 52 s each on one H100.", "HSE06 relaxation and single point, in our DFT code, 3 runs (171 atoms): 26 to 29 s each on one H100.", "r²SCAN force constants by finite differences, in our DFT code, 4 runs (171 atoms): 213 to 479 s each on 8 vCPUs (AMD EPYC, Intel Xeon).", "the molecule F₂ in each method, with its modes, in our DFT code (2 atoms): 127 s on 8 vCPUs (AMD EPYC).", "the molecule O₂ in each method, in our DFT code (2 atoms): 88 s on one H200.", "rough r²SCAN relaxations of a search, in our DFT code (171 atoms): 50 s on 8 vCPUs (AMD EPYC).", "r²SCAN relaxation and single point, in our DFT code (171 atoms): 15 s on one H200.", "single points in HSE06, DD-PBE0, HISS, with the search for lower states, in our DFT code (171 atoms): 42 s on one H200.", "HSE06 relaxation and single point, in our DFT code (171 atoms): 29 s on one H200.", "single points in r²SCAN, HSE06, DD-PBE0, HISS, with the search for lower states, in our DFT code (171 atoms): 118 s on one H200.", "single points in HSE06, with the search for lower states, in our DFT code (171 atoms): 37 s on one H200."]}